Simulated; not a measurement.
{"formula": "MgZnGa6", "space_group": "P4/mmm", "property": "relaxed structure and formation energy", "method": {"name": "r²SCAN", "program": "dft", "known_error": "On alloys and other crystals with few anions or none in our tests, it missed measured formation enthalpies by 0.05 eV per atom and volumes by 1.5% on average. Its competing phases and elements may have used any of our builds. Put on one zero, their energies agreed within 0.13 meV per atom in nine of ten, but about one magnetic run in fifty ended in another state."}, "notes": ["A learned potential took the relaxation's first steps, and DFT finished it. No distortion of lower symmetry was looked for, except any that an order of spins or orbitals brings, so the crystal may be unstable against one.", "The hull is built from a list of measured and predicted phases of these elements, in the same method. Most of those were relaxed by a learned potential and then loosely by DFT, which in a few left the potential's cell as it was.", "The states at the Fermi level are averaged over about 0.1 eV.", "A label such as Ga1 counts that element's sites, in the structure's order.", "The formation energy is relative to hcp Mg, hcp Zn and α-Ga.", "Our list of phases has no other structure of this formula, so none was compared."], "caution": "Some of these results are doubtful; see the notes after them.", "values": {"formation_energy_eV_per_atom": 0.052, "energy_above_hull_meV_per_atom": 113, "cohesive_energy_eV_per_atom": 2.48, "band_gap_eV": 0.0, "states_at_fermi_level_per_eV_per_atom": 0.31, "unenhanced_sommerfeld_coefficient_mJ_per_K2_per_mol_of_atoms": 0.73, "density_g_per_cm3": 6.07, "volume_Å3_per_atom": 17.37, "magnetic_order": "none", "dimensions_of_bonding": 3, "is_polar": false, "nearest_neighbours_Å": {"Ga–Ga": 2.88, "Zn–Ga": 2.88, "Mg–Ga": 2.89}, "neighbours": {"Mg": "12 Ga (4 at 2.89 and 8 at 2.95 Å) [cuboctahedron]", "Zn": "12 Ga (8 at 2.88 and 4 at 2.89 Å) [cuboctahedron]", "Ga1": "4 Mg at 2.89 Å and 8 Ga at 2.95 Å [cuboctahedron]", "Ga2": "8 Ga at 2.88 Å and 4 Zn at 2.89 Å [cuboctahedron]", "Ga3": "2 Zn at 2.88 Å, 8 Ga (2 at 2.88, 4 at 2.89 and 2 at 2.95 Å) and 2 Mg at 2.95 Å [cuboctahedron]"}, "lowest_mixture_of_other_formulas": [{"formula": "Ga", "share_of_atoms": 0.494}, {"formula": "Mg2Ga5", "space_group": "I4/mmm", "share_of_atoms": 0.358, "formation_energy_eV_per_atom": -0.137, "structure_is_from": "the Materials Project"}, {"formula": "Mg2Zn11", "space_group": "Pm-3", "share_of_atoms": 0.148, "formation_energy_eV_per_atom": -0.084, "structure_is_from": "the Materials Project"}], "energy_above_that_mixture_meV_per_atom": 113}, "structure": {"cell": {"a": 4.088, "c": 8.313}, "sites": [["Mg", "1a", 0, 0, 0], ["Zn", "1b", 0, 0, 0.5], ["Ga", "1c", 0.5, 0.5, 0], ["Ga", "1d", 0.5, 0.5, 0.5], ["Ga", "4i", 0, 0.5, 0.2566]], "relaxed_in": "r²SCAN", "before_relaxation": {"source": "a calculated one from the Alexandria database", "space_group": "P4/mmm", "cell": {"a": 4.204, "c": 8.274}, "sites": [["Mg", "1a", 0, 0, 0], ["Zn", "1b", 0, 0, 0.5], ["Ga", "1c", 0.5, 0.5, 0], ["Ga", "1d", 0.5, 0.5, 0.5], ["Ga", "4i", 0, 0.5, 0.2577]]}}, "notes_on_the_results": {"notes": ["In a separate calculation of its elastic constants at 0 K, a strain lowered the structure's energy, so it came out mechanically unstable. These values are for it undistorted.", "No moments survive from a start with parallel spins."]}, "run_times": {"relaxation_and_ground_state": ["The learned potential PET-MAD, first guess at the structure, which DFT may not use (8 atoms): 15 s on 4 vCPUs (AMD EPYC).", "r²SCAN single point, 4 runs (8 atoms): from 7 s (216 k-points, light settings) to 12 s (576 k-points) on 4 vCPUs (AMD EPYC), summing to 40 s.", "r²SCAN relaxation (8 atoms, 294 k-points, 6 steps): 19 s on 4 vCPUs (AMD EPYC).", "r²SCAN relaxation (8 atoms, 576 k-points, 4 steps): 8 s on 16 vCPUs (AMD EPYC).", "r²SCAN single point with band energies (8 atoms, 300 k-points, bands at 160 k-points): 16 s on 4 vCPUs (AMD EPYC).", "Together these used 8.1 vCPU-minutes."]}}